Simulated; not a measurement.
{"formula": "Ba4YCuW2O12", "space_group": "P4/mmm", "property": "spin–orbit splittings at the band edges", "method": {"name": "r²SCAN with spin–orbit coupling", "program": "dft", "known_error": "In our tests on 11 semiconductors with no atom heavier than tellurium, r²SCAN's split-off energies were typically 5% under the measured ones (in Carrier and Wei, arXiv:cond-mat/0403409), while its gaps are usually too narrow, and its spin splittings have had only one test against measurement (Sakano et al., arXiv:1205.3005)."}, "notes": ["The bands, and so the gap, were made self-consistent with spin–orbit coupling, with no atom moved.", "The crystal has an inversion, which with time reversal keeps every level twofold, so no band's spins are split.", "The remaining notes are on the crystal's structure and ground state.", "r²SCAN binds monovalent Cu in oxides too weakly against divalent Cu and the metal, by about 0.1 eV for each Cu atom in our test against measurement. So it makes Cu₂O unstable against CuO and Cu, though the real one is stable.", "r²SCAN puts Cu's and Ag's filled d levels too high, so such a compound's gap is typically 0.8 to 1.5 eV too narrow, and can close."], "values": {"r²SCAN_gap_without_the_coupling_eV": 0.14, "r²SCAN_gap_with_the_coupling_eV": 0.12, "valence_top_at": "R", "conduction_bottom_at": "Γ", "valence_spin_splitting_meV": 0, "valence_spin_splitting_coefficient_α_eV_Å": 0, "conduction_spin_splitting_meV": 0, "conduction_spin_splitting_coefficient_α_eV_Å": 0}, "structure": {"cell": {"a": 5.876, "c": 8.365}, "sites": [["Ba", "4i", 0, 0.5, 0.2659], ["Y", "1a", 0, 0, 0], ["Cu", "1d", 0.5, 0.5, 0.5], ["W", "1b", 0, 0, 0.5], ["W", "1c", 0.5, 0.5, 0], ["O", "2g", 0, 0, 0.2661], ["O", "2h", 0.5, 0.5, 0.2272], ["O", "4j", 0.2666, 0.2666, 0], ["O", "4k", 0.2304, 0.2304, 0.5]], "relaxed_in": "r²SCAN", "starting_structure": "a calculated one from the Materials Project"}, "ground_state": {"method": "r²SCAN", "program": "dft", "energy_above_hull_meV_per_atom": 39, "magnetic_order": "none"}, "notes_on_the_results": {"notes": ["Without the coupling, neither edge is a threefold level that lies clear of the other bands, so no split-off energy is given."]}, "run_times": {"this_property": ["r²SCAN+SOC single point with band energies (20 atoms, 64 k-points, with a search for the band edges over many further k-points): 32 s on 16 vCPUs (AMD EPYC)."]}}